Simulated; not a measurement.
{"formula": "NaBaTbBr6", "space_group": "P-31c", "property": "effective masses", "method": {"name": "r²SCAN+rVV10 without spin–orbit coupling or phonons, as the bare bands' conductivity masses, averaged over each edge's carriers at 300 K", "program": "Our DFT code and BoltzTraP2 26.3.1"}, "notes": ["A carrier's mass is the harmonic mean over directions.", "The distance to the next band is the least at one k-point, among the states within 0.1 eV of the edge.", "Real 4f levels, which are left out, can lie within the gap, and then take the place of a band edge.", "Coordinates of k are in the reciprocal axes of the conventional cell.", "The remaining notes are on the crystal's structure and ground state.", "Tb is calculated as trivalent, with its 4f electrons held in the core, so their moment and levels are left out. Its PAW file is pslibrary's, regenerated with an added f projector that was set by agreement with VASP.", "The gap in r²SCAN+rVV10 is usually too narrow, but the 4f levels that are left out, above all Pr's and Tb's, can really lie inside a wide gap, and make the real one narrower still."], "caution": "Some of these results are doubtful; see the notes after them.", "structure": {"cell": {"a": 7.362, "c": 13.596}, "sites": [["Na", "2c", "1/3", "2/3", 0.25], ["Ba", "2b", 0, 0, 0], ["Tb", "2d", "2/3", "1/3", 0.25], ["Br", "12i", 0.0112, 0.3684, 0.6308]], "relaxed_in": "r²SCAN+rVV10", "starting_structure": "a calculated one from the Alexandria database"}, "values": {"electron_mass_mₑ": 2.8, "electron_masses_by_direction_mₑ": {"in the ab plane": 2.5, "along c": 3.7}, "electron_density_of_states_mass_mₑ": 4.9, "effective_density_of_conduction_states_at_300_K_per_cm3": 2.7e+20, "conduction_bottom_at": "M", "distance_to_the_next_conduction_band_eV": 0.0, "hole_mass_mₑ": 4.2, "hole_masses_by_direction_mₑ": {"in the ab plane": 14, "along c": 1.8}, "hole_density_of_states_mass_mₑ": 9.5, "effective_density_of_valence_states_at_300_K_per_cm3": 7.3e+20, "valence_top_at": "near k = (0.22, 0, 0)", "distance_to_the_next_valence_band_eV": 0.0}, "ground_state": {"method": "r²SCAN+rVV10", "program": "our DFT code", "energy_above_hull_meV_per_atom": 46, "magnetic_order_without_4f_moments": "none"}, "notes_on_the_results": {"on_the_method": {"known_error": "We have no test on bands as narrow as its holes', whose masses depend strongly on the functional, and whose real carriers often hop as small polarons."}}, "run_times": {"this_property": ["Our DFT code, r²SCAN+rVV10 single point with band energies, 6 runs (18 atoms, 18 k-points): from 5 s (bands at 17 k-points) to 56 s (bands at 254 k-points) on 16 vCPUs, summing to 2.4 min.", "Our DFT code, r²SCAN+rVV10 single point with band energies (18 atoms, 18 k-points, bands at 1 k-point): 15 s on 4 vCPUs (Intel Xeon).", "BoltzTraP2, band interpolation and Boltzmann transport (18 atoms, 18 bands, 372 irreducible k-points): 14 s on 4 vCPUs (AMD EPYC).", "Together these used 40 vCPU-minutes."]}}